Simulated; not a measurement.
{"title": "O₂ breaking its O–O bond, on bare θ-TaN(0001), ending in Ta", "sort": "an etchant's dissociation", "process": "chemical etching, by neutral molecules or atoms in a vacuum, with no ions, light or solvent", "equation": "the surface + O₂(g) → 2 O (each on 3 Ta)", "notation": "A star marks an atom that is bound to the rest of the solid, a dot a dangling bond, and (g) one molecule or atom in the gas.", "surface": "bare θ-TaN(0001), ending in Ta.", "molecules": ["O₂, oxygen"], "series": [{"series": "A molecule breaks one of its bonds on a bare surface (the surface: bare θ-TaN(0001), ending in Ta)", "what_changes": "the etchant", "here": "O₂"}, {"series": "A molecule breaks one of its bonds on a bare surface (the etchant: O₂)", "what_changes": "the surface and its site", "here": "bare θ-TaN(0001), ending in Ta"}], "method": {"slab": "The slab was cut from the bulk crystal, with 7 atomic layers, and Ta outermost on both sides. The lowest 3 are held at the bulk's places. For this record DFT relaxed all but the 36 held atoms of the slab's 84 (Ta₄₈N₃₆), in a periodic cell of 10.15 by 10.15 Å at 120° (0.89 nm²) that is 25 Å high.", "dft": "Plane-wave PAW DFT, with a cutoff of 540 eV (around which the plane waves fade out), a 3×3 mesh of k-points shifted from Γ by 0.5 and 0.5 of a step, Gaussian smearing of 0.2 eV and a dipole correction. Each gas is one molecule in a box, at the same cutoff. Structures were converged on r²SCAN+rVV10's own forces, to 0.03 eV/Å unless a doubt says otherwise, by our optimiser, in which a learned potential only chooses the next point. Each energy is then a single point with a search for lower electronic states, magnetic ones included. The values in rev-vdW-DF2 and RPBE are such single points on r²SCAN+rVV10's structures, and not those methods' own minima or saddles. RPBE has no dispersion term, so can put a state that dispersion binds, as it does a large adsorbed molecule, far too high.", "search": "Paths were searched with the potential PET-MAD (PET-MAD-S 1.6, learned from r²SCAN without spin), with D3(BJ) added. From 2 choices of reacting atoms it relaxed 80 poses with the bonds half made, tried to climb from 16 of them to saddles, and drove the bonds from 10 other starts, and found 10 paths, repeats included. The choices were of these sorts: with only O drawn to Ta; with O drawn to Ta and O to Ta. One of the lowest paths was then tried in DFT. A lower path, or another reaction altogether, may exist. Any barrier between the gas and the path's start wasn't searched for in DFT. Beside those counts, a second search from 40 new starts, with another learned potential, offered DFT no further path. The lowest product was sought from poses of the whole gas, and then by 337 relaxations in another learned potential, with the fragments set down at random sites or as in like cases' products. DFT relaxed 2 of the forms that those searches gave. The times that are listed leave out those searches' runs on the potentials.", "zero_point_terms": "They are harmonic, from the vibrations of 6 atoms at and around the reacting bonds, with all the others held.", "warnings": "The optimiser's points go through the program's interface for dynamics, which can warn of a trajectory's energy whenever the search jumps to an unrelated structure. A real change of electronic state at a given structure shows against its single point, and is then listed as a doubt."}, "known_errors": ["This sort of step hasn't been checked against measurements. Where 17 saddles from the same search were set against experiments, mostly for small molecules on silicon and metals, r²SCAN+rVV10's energy from the gas was off by 0.38 eV on average (70% of their mean size), and too low in 16. In a related check of 14 measured bonds of H, O, Cl and I atoms to metals, r²SCAN+rVV10 overbound by a mean 12% (28% in the four with a halogen), where RPBE erred by 5%.", "In a random 44 steps with a whole barrier, a harder search from another seed moved that by a mean 0.04 eV (3%), and lowered no highest saddle by over 0.05 eV, but in two it found only a barrier 0.3 or 0.5 eV (5 or 48%) higher. Of eight with a partial or stray path, it lowered one by 1.05 eV (75% of those barriers' mean). Of 11 with no barrier, it gave a saddle in one. ", "Energies are electronic ones, extrapolated to no smearing, with no zero-point, thermal or entropy terms and no spin–orbit coupling. They hold for this slab and coverage, and the slab's size wasn't varied for this case."], "doubts": ["Some of these results are doubtful; see the notes after them."], "reacting_bonds": {"mechanism_searched": "One O–O bond parts. The halves were drawn towards open atoms of the surface, but are free to end anywhere, or to part further.", "site_and_mechanism": "with only O drawn to Ta", "bonds_to_break": ["O85–O86"], "pairs_that_the_search_drew_together": ["Ta73–O85"]}, "outcome": "No barrier was found along this path. DFT followed it downhill to the reacted state. It starts 0.10 eV below the reactants apart, with the gas's nearest atom 3.7 Å from one of the surface's.", "values": [{"quantity": "barrier from the path's start to its end", "definition": "No saddle was found, in r²SCAN+rVV10. The other methods didn't test that.", "eV": {"r²SCAN+rVV10": 0.0}}, {"quantity": "reaction energy", "definition": "The energy of the path's end less that of the reactants apart. It's negative where the step releases energy. The product is the minimum in which this path ends, and may not be the lowest.", "eV": {"r²SCAN+rVV10": -11.58, "rev-vdW-DF2": -11.05, "RPBE": -9.92}, "agreement": "The slab's 2 methods with dispersion agree on the sign, and span 0.53 eV, or 5% of r²SCAN+rVV10's value. RPBE, without dispersion, has the same sign as r²SCAN+rVV10.", "zero_point_term_to_add_eV": {"r²SCAN+rVV10": 0.07}}], "notes": ["A separate search over sites and conformers found no product of this equation alone that lies more than 0.05 eV below this path's.", "In rev-vdW-DF2 the atoms' moments differ much from r²SCAN+rVV10's in the path's end.", "In RPBE the atoms' moments differ much from r²SCAN+rVV10's in the path's end."], "states": {"about": "All of these are r²SCAN+rVV10's, unless a key names another method. An atom's number is its place in the cell, and a bonded neighbour is any atom within about 1.3 times the sum of the covalent radii, which at a saddle can be a mere contact. Energies count from the surface before the step, with any arriving gas far away. Stiff vibrations are the harmonic ones above 1300 cm⁻¹, of the atoms around the reacting bonds alone. Atoms' moments are Hirshfeld's. Where a molecule has no bound empty level, its LUMO is a state of its box. A d band's centre is taken from 10 eV below the Fermi level to 5 eV above. The dipole is the whole cell's, and is positive where its positive end is on top.", "in_order": [{"state": "the surface before the step", "is": "a minimum", "bonded_neighbours_Å": {"Ta73": "N61 2.24, N70 2.24, N72 2.24"}, "bader_charges_e": {"Ta73": 0.79}, "work_function_eV": 5.23, "d_band_centres_from_the_fermi_level_eV": {"Ta73": 0.51}, "dipole_e_Å": 0.01}, {"state": "the arriving gas", "is": "a molecule of O₂", "lengths_Å": {"O85–O86": 1.21}, "stiff_vibrations_per_cm": [1627], "bonded_neighbours_Å": {"O85": "O86 1.21", "O86": "O85 1.21"}, "bader_charges_e": {"O85": 0.0, "O86": 0.0}, "moments_muB": {"molecule": 2.0, "O85": 1.0, "O86": 1.0}, "homo_lumo_gap_eV": {"r²SCAN+rVV10": 3.44}}, {"state": "the path's start", "is": "no minimum, but the point from which DFT's free relaxation began, as the potential's search placed it", "energy_eV": -0.1, "lengths_Å": {"O85–O86": 1.21, "Ta73–O85": 3.7}}, {"state": "the path's end", "is": "a minimum", "energy_eV": -11.58, "lengths_Å": {"O85–O86": 2.94, "Ta73–O85": 2.05}, "bonded_neighbours_Å": {"Ta73": "O85 2.05, N72 2.23, N70 2.26, N61 2.26", "O85": "Ta76 2.01, Ta73 2.05, Ta84 2.09", "O86": "Ta75 2.02, Ta80 2.06, Ta84 2.09"}, "bader_charges_e": {"Ta73": 1.17, "O85": -1.23, "O86": -1.23, "sum over the atoms from the gas": -2.46}, "moments_muB": {"cell": 1.47, "Ta73": 0.0, "O85": 0.0, "O86": 0.0}, "work_function_eV": 5.18, "dipole_e_Å": 0.03, "other_bonds_since_the_reactants": "Ta75–O86, Ta76–O85, Ta80–O86, Ta84–O85 and Ta84–O86 formed"}]}, "structures": {"about": "Positions in Å of the reacting groups and the atoms that hold them, with the vacuum along +z. The minima and saddles are r²SCAN+rVV10's. The slab is periodic in its plane, so two bonded atoms may be printed a cell apart.", "the path's start": "N61 -1.69 5.86 13.18; N70 -4.23 4.39 13.18; N72 -1.69 2.93 13.18; Ta73 -2.54 4.39 14.65; Ta75 0.00 0.00 14.64; Ta76 0.00 2.93 14.65; Ta80 -2.54 -1.46 14.65; Ta84 -2.54 1.46 14.65; O85 -2.68 4.42 18.35; O86 -2.31 3.68 19.23", "the path's end": "N61 -1.70 5.86 13.18; N70 -4.23 4.40 13.18; N72 -1.70 2.93 13.18; Ta73 -2.53 4.37 14.66; Ta75 0.01 -0.02 14.66; Ta76 0.01 2.95 14.66; Ta80 -2.53 -1.44 14.66; Ta84 -2.55 1.46 14.66; O85 -1.63 2.94 15.82; O86 -1.63 0.00 15.82"}, "notes_on_the_results": {"doubts": ["θ-TaN has the structure of WC, and isn't the usual hexagonal phase, ε. Barrier films are mostly cubic or amorphous.", "The program warned of the electronic state or energy of the surface before the step (unconfirmed nonmagnetic state)."]}, "run_times": ["search for the step's paths with the learned potential PET-MAD and D3(BJ) (86 atoms): 477 s on 16 vCPUs (AMD EPYC).", "starts for a second search with the learned potential PET-MAD and D3(BJ) (86 atoms): 276 s on 8 vCPUs (Intel Xeon).", "searches for saddles and their ends with a learned potential, and not DFT (86 atoms): 89 s on one shared H100.", "r²SCAN+rVV10 relaxation, with the learned potential PET-MAD choosing the steps, 6 runs (84 to 86 atoms): 645 to 14,656 s each on 16 vCPUs (AMD EPYC, Intel Xeon, Intel Xeon 6975P-C).", "r²SCAN+rVV10 single point, with a search for lower electronic states, 8 runs (84 to 86 atoms): 2,531 to 10,399 s each on 16 vCPUs (AMD EPYC, Intel Xeon, Intel Xeon 6975P-C).", "r²SCAN+rVV10 relaxation of a molecule in the DFT code, with the learned potential PET-MAD choosing the steps (2 atoms): 62 s on 8 vCPUs (AMD EPYC).", "r²SCAN+rVV10 single point of a molecule in the DFT code, with a search for lower electronic states (2 atoms): 50 s on 8 vCPUs (AMD EPYC).", "r²SCAN+rVV10 search for saddles and their ends in the DFT code, with the learned potential PET-MAD choosing the steps (86 atoms): 7,920 s on 16 vCPUs (Intel Xeon).", "rev-vdW-DF2 single point of a molecule in the DFT code, with a search for lower electronic states (2 atoms): 35 s on 8 vCPUs (Intel Xeon).", "RPBE single point of a molecule in the DFT code, with a search for lower electronic states (2 atoms): 17 s on 8 vCPUs (Intel Xeon).", "rev-vdW-DF2 single point, with a search for lower electronic states, 2 runs (84 to 86 atoms): 511 to 760 s each on 16 vCPUs (Intel Xeon, Intel Xeon 6975P-C).", "RPBE single point, with a search for lower electronic states, 2 runs (84 to 86 atoms): 417 to 639 s each on 16 vCPUs (AMD EPYC, Intel Xeon).", "r²SCAN+rVV10 force constants by finite differences in the DFT code, 2 runs (84 to 86 atoms): 1,909 to 5,019 s each on 16 vCPUs (AMD EPYC, Intel Xeon).", "r²SCAN+rVV10 force constants by finite differences in the DFT code (2 atoms): 119 s on 8 vCPUs (Intel Xeon)."]}